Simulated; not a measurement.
{"formula": "Li3Sr2Br7", "space_group": "Cmc2_1", "property": "orbital make-up of the electronic states", "method": {"name": "r²SCAN+rVV10, with Löwdin's projections of the states", "program": "our DFT code", "known_error": "In our tests on 61 crystals, our DFT code and VASP agreed within 0.05 eV on a centre and 1 point on a share nine times in ten, but another choice of orbitals often changes a share by 10 to 60% of itself, and typically moves a centre by 0.1 eV, or by 0.3 for an early metal's d and 0.7 for a metal's p."}, "notes": ["Our DFT code projects the states on free atoms' orbitals, made orthogonal by Löwdin's method, and our own script averages over energy, so counts and shares are approximate.", "A shell's centre is the mean energy of the middle 80% of its filled states, over all its element's atoms, and its marks are the means around their 10% and 90% points. Its count includes its share of the bonds, so a formally empty shell has one too.", "Energies are from the valence-band top, and states are counted down to −17 eV. A shell may have gaps between its marks, so its centre is a mean and needn't be a level. Weight in a distant band can pull a mark far out, and the centre too.", "The shares of the highest filled and the lowest empty state are means over any states that are degenerate with them. Those within 0.3 eV can differ, since a flatter band nearby can outweigh that state.", "The empty d shell of Sr is projected on for the shares, and not for the counts.", "The d shell of Sr is wide enough to take in part of the neighbours' states, so its weight in the filled states can be too high.", "These states are calculated without spin–orbit coupling, which would split Br 4p.", "The remaining notes are on the crystal's structure and ground state.", "The gap of a halide in r²SCAN+rVV10 is typically 25 to 35% too narrow, by our tests."], "caution": "Some of these results are doubtful; see the notes after them.", "structure": {"cell": {"a": 26.584, "b": 7.33, "c": 7.273}, "sites": [["Li", "4a", 0, 0.2272, 0], ["Li", "8b", 0.2155, 0.3045, 0.026], ["Sr", "8b", 0.105, 0.2388, 0.5085], ["Br", "4a", 0, 0.0984, 0.6586], ["Br", "8b", 0.0694, 0.3989, 0.1553], ["Br", "8b", 0.1492, 0.1117, 0.8619], ["Br", "8b", 0.2096, 0.3747, 0.3831]], "relaxed_in": "r²SCAN+rVV10", "starting_structure": "a calculated one from the Alexandria database"}, "values": {"filled_shells": {"Br 4p": {"electrons_per_atom": 5.8, "centre_eV": -1.55, "lower_mark_eV": -2.4, "upper_mark_eV": -0.6}}, "shares_within_0.3_eV_of_the_valence_band_top_percent": {"Br 4p": 97, "Sr 4d": 2, "the rest": 1}, "shares_within_0.3_eV_of_the_conduction_band_bottom_percent": {"Sr 4d": 7, "Br 4p": 3, "the rest": 90}, "shares_of_the_highest_filled_state_percent": {"Br 4p": 99, "the rest": 1}, "shares_of_the_lowest_empty_state_percent": {"Sr 4d": 5, "Br 4p": 1, "the rest": 94}}, "ground_state": {"method": "r²SCAN+rVV10", "program": "our DFT code", "energy_above_hull_meV_per_atom": 75, "magnetic_order": "none"}, "notes_on_the_results": {"notes": ["The rest of the states lies in shells that aren't named, such as most elements' outer s, or in no orbital, as between the atoms. At the conduction-band bottom it is so large that the named shells are a poor description. Most metals' empty p shells aren't projected on, so their neighbours' counts and shares take in part of that weight."]}, "run_times": {"this_property": ["Our DFT code, r²SCAN+rVV10 single point with density of states, 2 runs (24 atoms, 4×4×4 k-mesh, 8×8×8 k-mesh for the density of states): 1.9 to 2.9 min each on 16 vCPUs (Intel Xeon).", "Of these, the runs added for the analysis of the shells (methods run: r²SCAN+rVV10) used 46 vCPU-minutes.", "Of these, the runs added for the analysis of the band edges (methods run: r²SCAN+rVV10) used 30 vCPU-minutes.", "A calculation may also rest on runs that weren't added for it."]}}